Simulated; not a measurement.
{"material": "amorphous Si₅₈B₂₃P₁₉ oxide", "nominal_atomic_percent": {"B": 7.72, "O": 66.44, "P": 6.38, "Si": 19.46}, "how_its_cells_were_made": "The learned potential PET-MAD-S 1.6 cooled 6 melts of about 99 atoms (starting temperature 4300 to 4500 K) at 120 K/ps, with its pressure corrected to DFT's, to 45% of their starting temperature, and then to 300 K in a few ps. VASP, in r²SCAN+rVV10 without spin, then relaxed each glass's atoms and volume at 0 K. Springs kept the hot anions from pairing. So fast a quench leaves more disorder than a real glass has, and the composition may really crystallise or unmix.", "cell": "Number 1 of 6. One cell's values scatter about the glass's.", "atoms_in_the_cell": {"B": 8, "O": 65, "P": 6, "Si": 19}, "structure": {"method": "A learned potential's quench, last relaxed in r²SCAN+rVV10 by our DFT code.", "cubic_cell_side_angstrom": 11.305, "positions_angstrom": {"B": [[6.74, 2.02, 6.12], [0.62, 8.12, 11.24], [10.36, 2.21, 7.09], [7.29, 10.41, 3.56], [6.97, 9.45, 9.78], [0.4, 8.93, 9.0], [7.7, 11.1, 5.93], [11.08, 2.64, 9.36]], "O": [[5.39, 2.02, 6.18], [0.03, 7.62, 1.06], [3.18, 0.91, 6.9], [9.33, 10.94, 9.43], [2.64, 0.83, 2.54], [9.16, 4.6, 4.26], [6.62, 6.41, 10.69], [7.74, 6.65, 3.88], [4.43, 7.7, 0.4], [4.75, 8.13, 8.92], [7.35, 3.12, 5.58], [9.94, 2.77, 5.92], [7.65, 11.26, 4.57], [3.66, 10.19, 11.1], [8.06, 1.84, 9.37], [3.26, 3.5, 6.81], [7.8, 4.29, 11.0], [5.44, 6.96, 4.44], [9.67, 3.26, 1.2], [9.14, 7.58, 7.26], [6.6, 7.35, 1.79], [11.17, 3.59, 10.33], [6.59, 9.04, 11.02], [2.96, 1.45, 11.27], [7.42, 0.94, 6.64], [1.06, 7.99, 8.29], [10.74, 3.06, 8.1], [11.15, 8.62, 10.23], [0.35, 5.02, 1.1], [5.13, 10.23, 7.38], [7.5, 8.63, 8.87], [2.82, 7.78, 4.01], [2.99, 9.83, 8.09], [7.09, 10.92, 2.31], [10.4, 0.85, 7.24], [8.63, 5.86, 9.29], [1.97, 8.16, 11.08], [4.29, 0.64, 9.27], [8.69, 5.01, 6.79], [3.3, 10.23, 4.31], [6.41, 4.63, 8.89], [6.9, 10.82, 9.48], [3.22, 2.19, 4.59], [0.03, 1.32, 9.63], [9.68, 6.16, 2.39], [4.08, 8.12, 6.47], [8.06, 9.93, 6.56], [5.16, 1.29, 3.21], [7.22, 2.31, 1.5], [0.81, 6.32, 3.31], [2.25, 5.77, 7.6], [3.43, 2.96, 2.19], [6.64, 7.63, 6.65], [4.76, 5.63, 6.59], [4.91, 8.78, 2.96], [0.87, 7.11, 5.81], [10.93, 5.87, 7.88], [5.48, 0.69, 0.4], [2.64, 5.39, 5.03], [2.74, 9.17, 2.0], [7.7, 4.7, 2.27], [0.87, 2.47, 1.23], [0.29, 10.18, 8.49], [8.1, 0.34, 0.14], [7.22, 9.08, 3.83]], "P": [[4.26, 8.92, 7.79], [3.77, 1.74, 3.21], [8.07, 0.47, 9.88], [7.27, 5.26, 9.87], [3.46, 9.09, 3.41], [8.53, 5.58, 3.23]], "Si": [[0.93, 6.68, 7.39], [3.26, 8.79, 0.49], [4.14, 0.4, 10.87], [9.33, 6.07, 7.82], [10.69, 0.16, 8.68], [3.24, 5.08, 6.52], [5.29, 7.04, 6.02], [6.88, 0.74, 1.2], [2.37, 1.97, 1.35], [6.04, 7.62, 0.3], [3.81, 2.17, 6.11], [3.89, 11.22, 7.91], [6.31, 7.83, 3.34], [7.82, 8.52, 7.29], [11.15, 3.57, 0.63], [8.09, 3.58, 1.11], [1.78, 6.68, 4.54], [8.77, 3.86, 5.69], [11.26, 6.31, 1.97]]}}, "density": {"method": "The volume that VASP's r²SCAN+rVV10 gave after the learned potential's quench.", "known_error": "It was 4% from the measured density (root mean square) in 45 oxide glasses and dense films.", "g_per_cm3": 2.12}, "thermal_conductivity": {"method": "Calculated by the harmonic theory of Allen and Feldman, in r²SCAN+rVV10 without spin, by our plane-wave PAW DFT code. That relaxed the cell's atoms again at its volume, to 0.003 eV/Å, and found its force constants by perturbation theory, at 500 eV and Γ. They were interpolated to 4×4×4 wavevectors, with the long-ranged forces of the Born charges. A mode's diffusivity sums its couplings to the others by the heat flux, and we gave that sum's delta function a Gaussian's standard deviation of 1.6 meV, which is four spacings of the lower half of the modes. The modes have Bose–Einstein statistics, and the structure is frozen at every temperature. Anharmonicity, the long free paths of sound waves, any electrons' heat and a film's interfaces are left out.", "known_error": "It usually reads low, and it failed its check on films. For about 55 bulk oxide glasses at room temperature, it gave a median 0.8 of the measured value, and 0.65 to 1.1 for eight in ten. About a quarter of those were measured as diffusivities, which we multiplied by our own heat capacities. For 19 oxide and nitride films the median was 0.8 too, but that range was 0.5 to 1.6, and it predicted the changes between one laboratory's films no better than assuming none. In–Zn and In–Ga–Zn oxides read 0.45 to 0.75, and no oxide of Hf or Zr could be checked. Other temperatures are nearly unchecked, and the cold values can be much lower still, as Si₃N₄'s was at 100 K.", "at_300_k_w_per_m_k": 0.759, "along_x_y_and_z_at_300_k_w_per_m_k": [0.63, 0.784, 0.862], "by_temperature_w_per_m_k": {"100 K": 0.397, "150 K": 0.534, "200 K": 0.631, "250 K": 0.703, "300 K": 0.759, "400 K": 0.838, "500 K": 0.889, "600 K": 0.925}}, "dielectric_response": {"method": "Perturbation theory in r²SCAN+rVV10 by our DFT code, on a shifted 2×2×2 mesh, with the ions' part from the harmonic modes at Γ. One soft mode can dominate that part in a cell.", "known_error": "These weren't themselves checked against measurements. In 356 oxide cells both constants were a median 2% above those of a method in VASP, whose static constant erred by about 25% against measured oxides. That one was 1.6 to 1.8 times too high for five of nine films with much La or Zr, and only 0.4 to 0.6 of the four highest measured constants, those of Nb₂O₅, SrTa₂O₆, LaLuO₃ and a bismuth borate.", "electronic_dielectric_constant": 2.12, "static_dielectric_constant": 3.84, "mean_born_charges_e": {"B": 2.26, "O": -1.55, "P": 3.27, "Si": 3.31}}, "run_times": ["r²SCAN+rVV10 relaxation, perturbation theory with a field and Allen–Feldman sums in our DFT code (98 atoms): 376 s on 16 vCPUs (AMD EPYC)."]}